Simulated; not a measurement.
{"formula": "LaYInGa", "space_group": "P4mm", "property": "plasma frequency and Fermi velocity", "method": {"name": "r²SCAN", "program": "The DFT code and BoltzTraP2 26.3.1", "known_error": "In our tests on 28 metals, its plasma frequencies missed the measured ones by 13% in the median and were mostly too high, most of all in the magnets Fe and FeSn, at 1.7 and 2.6 times the measured."}, "notes": ["BoltzTraP2 interpolated the bands from 192 irreducible k-points. The sums over the Fermi surface are at 300 K, without spin–orbit coupling. The plasma frequency is Drude's, unscreened. All electrons are taken to have one mean free path λ, which isn't calculated. Correlations that make electrons heavier are left out."], "structure": {"cell": {"a": 3.739, "c": 7.628}, "sites": [["La", "1a", 0, 0, 0], ["Y", "1a", 0, 0, 0.4719], ["In", "1b", 0.5, 0.5, 0.715], ["Ga", "1b", 0.5, 0.5, 0.259]], "relaxed_in": "r²SCAN", "starting_structure": "a calculated one from the Alexandria database"}, "values": {"plasma_frequency_eV": 3.65, "rms_fermi_velocity_1e5_m_per_s": 4.76, "resistivity_times_mean_free_path_1e-16_ohm_m2": 20.5, "lowest_plasma_frequency_eV": 3.09, "highest_plasma_frequency_eV": 3.9, "resistivity_times_mean_free_path_along_best_axis_1e-16_ohm_m2": 18.6, "resistivity_times_mean_free_path_along_worst_axis_1e-16_ohm_m2": 25.4}, "ground_state": {"method": "r²SCAN", "program": "dft", "energy_above_hull_meV_per_atom": 80, "magnetic_order": "none"}, "notes_on_the_results": {"notes": ["The plasma frequency is 3.90 eV in the ab plane and 3.09 along c, with a root mean square of 3.65. On their own k-mesh, these sums have 0.60 states per eV and atom at the Fermi level.", "The resistivity times λ is 18.6 × 10⁻¹⁶ Ω m² in the ab plane and 25.4 along c, with a harmonic mean of 20.5."]}, "run_times": {"this_property": ["r²SCAN single point with band energies, 3 runs (4 atoms, 432 k-points): from 17 s (bands at 75 k-points) to 26 s (bands at 320 k-points) on 4 vCPUs (AMD EPYC), summing to 68 s.", "BoltzTraP2, band interpolation and Boltzmann transport, 2 runs (4 atoms, 5 bands): 6 s (75 irreducible k-points) and 6 s (192 irreducible k-points) on 4 vCPUs (AMD EPYC).", "Together these used 5.3 vCPU-minutes."]}}